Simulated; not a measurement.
{"formula": "Sr2SnO4", "space_group": "Cmce", "property": "point defect", "of": {"defect": "Sb on Sn's site"}, "method": {"name": "DD-RSH-CAM supercell at one k-point, with the atoms held where r²SCAN left them after a search in PBEsol, and corrected for its size", "program": "VASP 6.6.1, with our DFT code for the band gap and the permittivities, and pydefect 0.10.1 for the correction", "known_error": "Seventeen donors' levels were 0.19 eV from measured ones on average, but the six deeper than 0.1 eV were 0.4 off and the worst 1.7."}, "notes": ["Charges from +1 to −1 were calculated, in a supercell of 84 atoms whose images lie 11.6 Å apart. There, at one mean-value k-point, away from Γ, VASP relaxed nine defect structures with PBEsol, and then, with r²SCAN, the best at each charge that the defect held. A relaxation stops, often at its first step in the second functional, once it is predicted to gain under 4 meV more in the first or 8 meV in the second, and that gain is counted. One that runs out of steps may have up to 50 meV left. The size correction (after Kumagai and Oba) uses a static permittivity of 11 to 28 by axis.", "VASP then ran DD-RSH-CAM on four of the defect's structures and on the perfect cell, with the atoms held. Those are the states that were stable in r²SCAN or might become so, and the hybrid hasn't tested any other charge. The valence-band top is the perfect cell's highest level, moved by r²SCAN's step from its k-point to the true top, and the gap of 6.1 eV is DD-RSH-CAM's by our DFT code. These values leave out spin–orbit coupling, which hardly changes the ground state's gap. DD-RSH-CAM's share of exact exchange falls from 100% at short range to 28% at long range, which is the inverse of the crystal's electronic permittivity, and is half way between at 0.3 Å.", "Only the nearest neighbours are listed, so longer bonds may be left out.", "In our tests on nine oxides of Zn, Cd or main-group metals, DD-RSH-CAM's gap was always wider than the measured one, by 0.7 eV on average. So this gap may be too wide, and levels may lie nearer one edge or both than is given.", "The remaining notes are on the crystal's structure and ground state.", "The gap in r²SCAN is typically 20 to 30% too narrow, by our tests."], "caution": "Some of these results are doubtful; see the notes after them.", "values": {"host_band_gap_eV": 6.14, "stable_charges": null, "transition_levels": [{"charges": "+1/-1", "above_valence_band_eV": null, "below_conduction_band_eV": null}]}, "structure": {"cell": {"a": 5.719, "b": 12.534, "c": 5.806}, "sites": [["Sr", "8f", 0, 0.1469, 0.4873], ["Sn", "4a", 0, 0, 0], ["O", "8e", 0.25, 0.4834, 0.25], ["O", "8f", 0, 0.1628, 0.0466]], "relaxed_in": "r²SCAN", "starting_structure": "a calculated one from the Materials Project"}, "ground_state": {"method": "r²SCAN", "program": "our DFT code", "energy_above_hull_meV_per_atom": 0, "magnetic_order": "none"}, "notes_on_the_results": {"notes": ["As the Fermi level rises through the gap, the defect's charge seems to go from +1 to −1. (+1/−1) isn't settled: at a charge of 0, the study in r²SCAN, with self-interaction taken out, traps its electron, and the hybrid binds it less than that study does, and by under 0.6 eV if at all, on a structure from that study. Whatever that state's energy, the charges +1 and −1 cross 5.74 eV above the valence-band top and 0.40 eV below the conduction-band bottom, so the donor level is at least that deep. The charge of −1 may not be stable at all, since the state at a charge of 0 may lie lower.", "Counting from the valence-band top, the study from r²SCAN's energies, in HSE06's gap of 4.6 eV, has (+1/0) at 3.98 eV. That puts (+1/0) 0.62 eV below HSE06's conduction-band bottom. That study's energy at a charge of 0 isn't plain r²SCAN's, whose self-interaction tends to spread a carrier. The trapped electron's energy is taken from its orbital, as calculated in the same structure without that carrier. Not all of that study's levels are settled.", "At a charge of +1, it has 6 O at 1.99 Å, where Sn had 6 O at 2.05 Å. At a charge of −1, it has 6 O at 2.14 to 2.25 Å, where Sn had 6 O at 2.05 Å.", "With self-interaction taken out, the study in r²SCAN traps an electron 0.62 eV from the conduction-band bottom, at a charge of 0. Methods can differ by half an eV or more on such a carrier, even on one structure.", "These further numbers aren't settled. A state at a charge of 0 isn't counted, since a carrier is bound less than in r²SCAN with its self-interaction taken out. If it is counted, then by DD-RSH-CAM's own states, at +1, 0 and −1, the metastable (+1/0) lies 0.15 eV below the conduction-band bottom.", "No starting structure put a second electron into the first one's distortion, so a state with two may lie lower than any here, which would deepen its level or add one.", "Another form of this crystal is 1 meV per atom lower, so this one may be unstable to a distortion that this supercell can't hold."]}, "run_times": {"this_property": ["Our DFT code, r²SCAN DFPT permittivity and Born charges with their ground state (14 atoms, 48 k-points, further k-points of its own for the field's response): 14 s on 16 vCPUs (AMD EPYC).", "Our DFT code, RPA@r²SCAN dielectric matrix at one q-point with its ground state (14 atoms, 4 k-points, 868 empty bands, 150 eV screening cutoff): 17 s on 16 vCPUs (AMD EPYC).", "Our DFT code, DD-RSH-CAM single point (14 atoms, 36 k-points): 32 s on 16 vCPUs (AMD EPYC).", "Our DFT code, DD-RSH-CAM's screened stand-in single point with band energies (14 atoms, 36 k-points, bands at 1 k-point): 29 s on 16 vCPUs (AMD EPYC).", "Our DFT code, r²SCAN single point (14 atoms, 48 k-points): 7 s on 4 vCPUs (AMD EPYC).", "Our DFT code, HSE06 single point with band energies (14 atoms, 36 k-points, bands at 1 k-point): 25 s on 16 vCPUs (AMD EPYC).", "Our DFT code, r²SCAN single point with band energies (14 atoms, 90 k-points, bands at 4 k-points): 12 s on 4 vCPUs (AMD EPYC).", "Our DFT code, r²SCAN DFPT Γ-point phonons, permittivity and Born charges with their ground state (14 atoms, 48 k-points, further k-points of its own for the field's response): 28 s on 16 vCPUs (AMD EPYC).", "pydefect, finite-size charge corrections, 14 runs: 2 to 3 s each on 4 vCPUs, summing to 30 s.", "Its runs, timed or not, include those on the perfect crystal, and the semilocal search for the defect's structures."]}}